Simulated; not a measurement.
{"material": "amorphous SiO₂/largely crystalline HfO₂ with an oxide layer of 75% Ge and 25% Nb", "family": "dipole layers between amorphous silica and largely crystalline hafnia", "design": {"dopant": "Nb", "codopant": "Ge", "share": 75}, "added_cations_1e14_per_cm2": {"Ge": 5.44, "Nb": 1.81}, "method": "Learned potentials made this structure. NEP89 quenched the two films, and PET-MAD relaxed them, and then, with every mass set to 25 u, melted the middle of the stack at 5000 K, held it at 3200 K for 4.5 ps, cooled it to 1400 K in 9 ps and then to 100 K, and relaxed it. r²SCAN at 500 eV (PAW, Γ point, dipole correction) then relaxed it for up to 12 steps, towards 0.12 eV/Å. Atoms tagged 0 stayed where the potentials put them, and those tagged 2 moved as one body. The undoped stacks' and crystalline oxides' values were calculated beforehand in the DFT code, with the same PAW files. A threshold shift is the vacuum step of a blank, which is the same stack with a layer of HfO₂, less this stack's.", "check_against_measurements": "This method missed its check: for six elements, differences between mean shifts were 0.32 V off, where 0.25 was allowed and predicting no change gives 0.44. That supports a large change's direction, and not its size. The other quantities are unchecked. No measured shift was compared for Ge. No measured shift was compared for Nb.", "limits": "There is no silicon channel, gate metal or fixed charge, and the layer was put at the interface by hand. The potentials have no explicit long-range electrostatics. PET-MAD's energies favour large dipoles more than r²SCAN's do, so it probably exaggerates differences between layers. The slab's free faces can set its gap. The melt's height is fixed by an assumed volume for each oxide, which the added thickness mostly repeats.", "note": "This is one small glass. Its step scatters from glass to glass by 0.6 to 1.2 V, depending on the layer, so only the mean of many is a prediction. A state's shares are as the DFT code divides it among the atoms, and another division would give other shares.", "zero_of_the_shifts": "The blank only adds HfO₂ to HfO₂, which should shift nothing, yet its vacuum step lies 0.26 ± 0.05 V from that of the stack with no layer, for an unknown cause. So the zero of these shifts is unsure by about that much, and those from the blank were mostly more negative than the measured ones. This layer's mean shift is negative from the blank and positive from the stack with no layer, so the calculation doesn't show which way it moves a threshold.", "threshold_shift_of_all_cells_V": {"mean": -0.084, "standard_error": 0.078, "cells": 128, "mean_from_the_stack_with_no_layer": 0.18}, "r2SCAN": {"vacuum_step_hafnia_less_silica_eV": -1.133, "slab_gap_eV": 3.558, "highest_filled_state_shares": {"O": 0.95, "Si": 0.01, "Hf": 0.01, "Ge": 0.01, "Nb": 0.02}, "lowest_empty_state_shares": {"O": 0.32, "Si": 0.0, "Hf": 0.07, "Ge": 0.02, "Nb": 0.58}, "threshold_shift_V": -0.206, "largest_force_left_eV_per_angstrom": 0.032, "dopants": {"Ge": {"effective_coordination_number": 4.11, "oxygen_bond_angstrom": 1.764, "share_of_its_oxygens_on_Si": 0.5, "share_of_its_oxygens_on_Hf": 0.33}, "Nb": {"effective_coordination_number": 5.51, "oxygen_bond_angstrom": 1.963, "share_of_its_oxygens_on_Si": 0.17, "share_of_its_oxygens_on_Hf": 0.58}}, "Si_O_Si_bridges": 39, "oxygens_on_one_Si": 18, "O_O_bonds": 0}, "structure_from_the_learned_potentials": {"cell_angstrom": [10.5, 10.5, 30.0], "elements": "O Si O O O O Si O O O Si O O O Si O O Si O Si O Si O O O Si O Si Si O Si Si O O O O Si O O O O O Si O O O O O Si Si Si Si O O O O O O O O Si O O Si Si Si O O Si O Si O Hf O O O Hf Hf Hf O O O Hf Hf O O O Hf Hf O O Hf O O O O Hf O O Hf Hf Hf O O O O O O Hf O Hf O O O O O Hf O Hf Hf O Hf O Hf O O O O O O Hf O Hf O O O O O Hf Hf O O O O Ge O O O O O O O O O Ge O Ge O O O Ge O Nb Ge Nb O O O Ge", "tags": "1010111101100101101110101000101111011100001000010010101001000001011011002222222111221221121211111221122211222111212121212121212122112212121112111111111111111111111111111", "positions_angstrom": [[4.218, 2.888, 12.01], [9.276, 6.598, 9.145], [1.508, 9.596, 10.594], [2.996, 5.014, 5.428], [6.718, 2.412, 11.235], [4.284, 9.192, 17.485], [1.414, 5.398, 12.081], [9.334, 8.544, 11.932], [1.563, 6.036, 7.159], [8.882, 6.322, 10.689], [1.969, 8.491, 14.841], [9.256, 2.443, 7.713], [2.486, 1.594, 9.153], [7.17, 9.282, 13.277], [8.118, 1.306, 7.602], [9.31, 2.495, 10.515], [1.543, 5.405, 13.65], [5.619, 5.34, 8.699], [3.224, 0.64, 11.583], [2.656, 0.236, 10.124], [0.916, 3.783, 15.384], [3.418, 9.474, 7.682], [2.774, 2.269, 16.366], [8.483, 7.932, 8.627], [8.918, 4.087, 16.151], [4.455, 5.193, 6.131], [5.246, 6.572, 5.769], [1.819, 4.564, 6.496], [2.808, 2.092, 12.197], [4.248, 5.209, 7.789], [10.216, 3.032, 16.297], [0.273, 3.182, 10.55], [0.837, 6.975, 11.726], [0.216, 4.538, 11.448], [0.328, 7.123, 9.092], [3.603, 7.494, 11.196], [8.562, 9.76, 12.675], [1.449, 2.386, 11.328], [0.644, 3.569, 9.0], [4.739, 2.2, 7.845], [10.146, 8.079, 6.718], [4.772, 8.794, 7.106], [9.561, 6.98, 12.012], [6.522, 4.073, 8.18], [7.016, 1.912, 6.568], [3.622, 9.763, 9.285], [6.17, 6.789, 8.227], [8.346, 0.338, 11.464], [5.922, 2.996, 7.089], [5.887, 7.631, 6.854], [7.928, 1.6, 10.548], [8.675, 8.676, 7.201], [6.357, 2.84, 17.134], [8.685, 10.321, 7.25], [5.645, 8.375, 15.234], [0.257, 4.085, 6.393], [2.465, 3.141, 7.017], [9.318, 6.19, 13.373], [2.119, 8.528, 7.535], [7.323, 1.287, 9.016], [10.026, 3.853, 7.846], [3.101, 0.407, 6.949], [5.366, 3.873, 5.829], [4.2, 5.97, 11.455], [0.922, 7.451, 7.598], [5.703, 2.349, 12.494], [4.891, 5.846, 12.923], [9.201, 5.213, 8.246], [2.498, 3.17, 15.086], [2.806, 5.104, 11.346], [3.167, 1.871, 7.697], [7.318, 8.254, 6.364], [9.646, 2.499, 23.042], [8.291, 9.503, 24.503], [3.041, 5.998, 24.513], [8.291, 5.998, 24.504], [9.659, 5.998, 23.035], [6.99, 4.246, 24.142], [9.659, 9.5, 23.034], [1.572, 2.574, 20.152], [4.144, 0.916, 18.769], [6.867, 9.502, 20.792], [1.744, 7.748, 24.142], [6.996, 7.749, 24.134], [1.652, 5.7, 20.127], [8.233, 0.763, 22.552], [5.841, 2.501, 24.57], [0.03, 6.197, 18.856], [5.402, 9.512, 19.288], [2.983, 4.241, 22.561], [6.764, 5.986, 20.642], [1.736, 0.751, 24.15], [0.171, 5.914, 16.959], [4.168, 9.771, 20.876], [9.357, 6.098, 20.889], [7.166, 5.056, 18.381], [3.081, 0.398, 16.908], [0.589, 2.499, 24.572], [5.512, 4.246, 22.758], [5.553, 2.397, 18.892], [3.019, 4.166, 20.473], [4.407, 5.999, 23.04], [0.263, 4.246, 22.759], [5.851, 6.004, 24.562], [4.173, 7.701, 19.47], [9.623, 0.963, 19.135], [2.995, 7.751, 22.558], [5.511, 0.753, 22.758], [4.395, 2.5, 23.049], [0.557, 7.734, 14.853], [2.717, 0.68, 20.351], [1.577, 9.497, 20.707], [5.852, 9.497, 24.564], [4.703, 0.454, 15.641], [5.522, 7.75, 22.746], [6.538, 7.811, 18.915], [6.99, 0.752, 24.141], [6.671, 0.606, 18.904], [4.406, 9.5, 23.042], [0.094, 9.527, 18.906], [3.032, 2.502, 24.53], [2.494, 7.661, 20.466], [8.234, 4.24, 22.554], [8.105, 4.405, 20.438], [0.6, 6.002, 24.566], [9.689, 4.234, 19.186], [3.04, 9.502, 24.514], [4.087, 2.423, 20.888], [0.263, 0.753, 22.759], [2.982, 0.762, 22.563], [0.079, 5.861, 14.972], [2.366, 2.262, 13.735], [1.738, 4.246, 24.149], [8.283, 2.501, 24.521], [6.95, 2.702, 20.3], [0.274, 7.75, 22.749], [1.978, 9.861, 15.662], [8.246, 7.751, 22.548], [8.039, 0.727, 20.441], [7.992, 7.802, 20.431], [9.366, 9.516, 20.779], [0.599, 9.496, 24.565], [4.121, 5.857, 20.946], [2.357, 8.86, 13.286], [10.44, 2.571, 19.388], [5.679, 0.911, 13.185], [1.747, 0.224, 18.523], [6.402, 5.267, 15.481], [9.279, 7.779, 18.882], [0.424, 2.74, 17.688], [5.213, 5.466, 10.274], [9.563, 10.182, 13.899], [4.852, 6.384, 17.358], [4.512, 4.267, 19.04], [5.25, 4.726, 14.256], [3.701, 4.255, 14.941], [4.493, 7.805, 16.413], [6.197, 3.435, 13.59], [3.053, 7.45, 15.49], [7.537, 0.152, 15.726], [2.128, 8.348, 11.666], [9.928, 9.707, 16.98], [5.37, 6.16, 19.211], [9.314, 0.044, 15.613], [6.072, 10.179, 14.681], [9.39, 2.553, 20.963], [9.82, 1.705, 15.528], [1.316, 7.831, 18.813], [7.2, 4.312, 16.748]]}, "structure_after_r2SCAN": {"cell_angstrom": [10.5, 10.5, 30.0], "elements": "O Si O O O O Si O O O Si O O O Si O O Si O Si O Si O O O Si O Si Si O Si Si O O O O Si O O O O O Si O O O O O Si Si Si Si O O O O O O O O Si O O Si Si Si O O Si O Si O Hf O O O Hf Hf Hf O O O Hf Hf O O O Hf Hf O O Hf O O O O Hf O O Hf Hf Hf O O O O O O Hf O Hf O O O O O Hf O Hf Hf O Hf O Hf O O O O O O Hf O Hf O O O O O Hf Hf O O O O Ge O O O O O O O O O Ge O Ge O O O Ge O Nb Ge Nb O O O Ge", "tags": "1010111101100101101110101000101111011100001000010010101001000001011011002222222111221221121211111221122211222111212121212121212122112212121112111111111111111111111111111", "positions_angstrom": [[4.108, 2.978, 11.828], [9.276, 6.598, 9.145], [1.425, 9.668, 10.48], [2.996, 5.014, 5.428], [6.675, 2.609, 11.143], [4.035, 9.488, 17.258], [1.324, 5.508, 12.026], [9.192, 8.626, 11.868], [1.563, 6.036, 7.159], [8.804, 6.342, 10.658], [1.681, 8.743, 14.694], [9.256, 2.443, 7.713], [2.486, 1.594, 9.153], [7.021, 9.359, 13.215], [8.118, 1.306, 7.602], [9.25, 2.571, 10.493], [1.478, 5.64, 13.585], [5.619, 5.34, 8.699], [3.148, 0.673, 11.583], [2.641, 0.251, 10.106], [0.747, 3.985, 15.21], [3.418, 9.474, 7.682], [2.615, 2.574, 16.311], [8.483, 7.932, 8.627], [8.726, 4.368, 15.974], [4.455, 5.193, 6.131], [5.246, 6.572, 5.769], [1.819, 4.564, 6.496], [2.736, 2.154, 12.139], [4.248, 5.209, 7.789], [9.991, 3.281, 16.087], [0.217, 3.226, 10.545], [0.696, 7.063, 11.649], [0.159, 4.584, 11.434], [0.328, 7.123, 9.092], [3.464, 7.584, 11.084], [8.402, 9.842, 12.603], [1.359, 2.389, 11.302], [0.644, 3.569, 9.0], [4.739, 2.2, 7.845], [10.146, 8.079, 6.718], [4.772, 8.794, 7.106], [9.428, 7.068, 11.966], [6.522, 4.073, 8.18], [7.016, 1.912, 6.568], [3.622, 9.763, 9.285], [6.17, 6.789, 8.227], [8.199, 0.427, 11.418], [5.922, 2.996, 7.089], [5.887, 7.631, 6.854], [7.86, 1.706, 10.524], [8.675, 8.676, 7.201], [6.108, 3.178, 16.939], [8.685, 10.321, 7.25], [5.332, 8.575, 15.006], [0.257, 4.085, 6.393], [2.465, 3.141, 7.017], [9.164, 6.258, 13.302], [2.119, 8.528, 7.535], [7.323, 1.287, 9.016], [10.026, 3.853, 7.846], [3.101, 0.407, 6.949], [5.366, 3.873, 5.829], [4.086, 6.077, 11.358], [0.922, 7.451, 7.598], [5.599, 2.514, 12.35], [4.766, 6.019, 12.822], [9.201, 5.213, 8.246], [2.357, 3.416, 14.986], [2.699, 5.2, 11.262], [3.167, 1.871, 7.697], [7.318, 8.254, 6.364], [9.268, 2.871, 22.818], [7.913, 9.875, 24.279], [2.662, 6.37, 24.289], [7.912, 6.37, 24.28], [9.28, 6.37, 22.812], [6.611, 4.618, 23.918], [9.28, 9.872, 22.81], [1.244, 2.926, 19.952], [3.855, 1.213, 18.573], [6.513, 9.858, 20.583], [1.366, 8.12, 23.919], [6.617, 8.121, 23.91], [1.347, 6.085, 19.953], [7.854, 1.135, 22.329], [5.463, 2.873, 24.347], [-0.256, 6.556, 18.696], [5.09, 9.854, 19.087], [2.604, 4.613, 22.338], [6.431, 6.33, 20.433], [1.358, 1.123, 23.926], [0.013, 6.174, 16.832], [3.771, 10.046, 20.646], [9.012, 6.454, 20.659], [6.951, 5.384, 18.2], [2.826, 0.649, 16.699], [0.21, 2.871, 24.348], [5.133, 4.618, 22.534], [5.226, 2.738, 18.661], [2.689, 4.532, 20.255], [4.028, 6.371, 22.816], [-0.116, 4.618, 22.536], [5.472, 6.376, 24.338], [3.854, 8.023, 19.21], [9.303, 1.309, 18.941], [2.617, 8.123, 22.334], [5.132, 1.125, 22.534], [4.016, 2.872, 22.825], [0.275, 7.98, 14.66], [2.384, 1.044, 20.123], [1.201, 9.889, 20.512], [5.474, 9.869, 24.34], [4.446, 0.691, 15.383], [5.143, 8.122, 22.522], [6.228, 8.155, 18.701], [6.611, 1.124, 23.917], [6.354, 0.953, 18.684], [4.028, 9.872, 22.818], [-0.222, 9.874, 18.733], [2.654, 2.874, 24.307], [2.194, 8.082, 20.254], [7.855, 4.612, 22.33], [7.788, 4.748, 20.196], [0.221, 6.374, 24.343], [9.417, 4.578, 18.978], [2.662, 9.874, 24.29], [3.74, 2.78, 20.659], [-0.116, 1.125, 22.535], [2.603, 1.134, 22.339], [-0.049, 6.074, 14.868], [2.327, 2.444, 13.671], [1.359, 4.618, 23.925], [7.904, 2.873, 24.298], [6.602, 3.06, 20.067], [-0.105, 8.121, 22.526], [1.692, 10.16, 15.437], [7.868, 8.123, 22.325], [7.695, 1.093, 20.221], [7.665, 8.158, 20.206], [9.003, 9.875, 20.57], [0.22, 9.868, 24.341], [3.798, 6.219, 20.726], [2.188, 8.997, 13.156], [10.122, 2.915, 19.179], [5.585, 1.04, 12.956], [1.466, 0.535, 18.303], [6.268, 5.547, 15.292], [8.975, 8.132, 18.676], [0.15, 2.993, 17.492], [5.147, 5.516, 10.246], [9.404, 10.351, 13.781], [4.623, 6.651, 17.144], [4.21, 4.619, 18.836], [5.107, 4.91, 14.142], [3.557, 4.502, 14.85], [4.211, 8.063, 16.225], [6.008, 3.569, 13.506], [2.7, 7.704, 15.439], [7.29, 0.398, 15.551], [1.985, 8.411, 11.566], [9.67, 10.019, 16.81], [5.051, 6.504, 19.025], [9.062, 0.321, 15.434], [5.845, 10.37, 14.497], [9.034, 2.914, 20.737], [9.561, 1.983, 15.286], [1.012, 8.198, 18.622], [7.019, 4.617, 16.587]]}, "run_times": ["melt and quench of 2 cells with the learned potential PET-MAD, 64 runs (169 atoms): 3,325 to 6,371 s each on 4 vCPUs (AMD EPYC, Intel Xeon).", "r²SCAN relaxation, 128 runs (169 atoms): 109 to 1,990 s each on 16 vCPUs (AMD EPYC, Intel Xeon).", "HSE06 single point, 4 runs (169 atoms): 419 to 728 s each on 16 vCPUs (AMD EPYC, Intel Xeon)."]}